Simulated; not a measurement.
{"formula": "Nb3Br7Cl", "space_group": "P3m1", "property": "orbital make-up of the electronic states", "method": {"name": "r²SCAN+rVV10, with Löwdin's projections of the states", "program": "our DFT code", "known_error": "In our tests on 61 crystals, our DFT code and VASP agreed within 0.05 eV on a centre and 1 point on a share nine times in ten, but another choice of orbitals often changes a share by 10 to 60% of itself, and typically moves a centre by 0.1 eV, or by 0.3 for an early metal's d and 0.7 for a metal's p."}, "notes": ["Our DFT code projects the states on free atoms' orbitals, made orthogonal by Löwdin's method, and our own script averages over energy, so counts and shares are approximate.", "A shell's centre is the mean energy of the middle 80% of its filled states, over all its element's atoms, and its marks are the means around their 10% and 90% points. Its count includes its share of the bonds, so a formally empty shell has one too.", "Energies are from the valence-band top, and states are counted down to −17 eV. A shell may have gaps between its marks, so its centre is a mean and needn't be a level. Weight in a distant band can pull a mark far out, and the centre too.", "The shares of the highest filled and the lowest empty state are means over any states that are degenerate with them. Those within 0.3 eV can differ, since a flatter band nearby can outweigh that state.", "The rest of the states lies in shells that aren't named, such as most elements' outer s, or in no orbital, as between the atoms. Most metals' empty p shells aren't projected on, so their neighbours' counts and shares take in part of that weight.", "These states are calculated without spin–orbit coupling, which would split Br 4p.", "The remaining notes are on the crystal's structure and ground state.", "r²SCAN+rVV10 can choose the wrong magnetic order, or give one to a crystal that really has none."], "caution": "The crystal's structure or ground state is in some doubt; see the notes after the results.", "structure": {"cell": {"a": 7.052, "c": 6.479}, "sites": [["Nb", "3d", 0.199, 0.801, 0], ["Br", "1a", 0, 0, 0.2167], ["Br", "3d", 0.5007, 0.4993, 0.2709], ["Br", "3d", 0.8309, 0.1691, 0.7745], ["Cl", "1b", "1/3", "2/3", 0.721]], "relaxed_in": "r²SCAN+rVV10", "starting_structure": "a calculated one from the Alexandria database"}, "values": {"filled_shells": {"Nb 4d": {"electrons_per_atom": 4.0, "centre_eV": -3.06, "lower_mark_eV": -8.1, "upper_mark_eV": -0.7}, "Br 4p": {"electrons_per_atom": 5.3, "centre_eV": -4.07, "lower_mark_eV": -5.7, "upper_mark_eV": -2.4}, "Cl 3p": {"electrons_per_atom": 5.1, "centre_eV": -6.24, "lower_mark_eV": -6.8, "upper_mark_eV": -4.2}}, "shares_within_0.3_eV_of_the_valence_band_top_percent": {"Nb 4d": 67, "Br 4p": 28, "Cl 3p": 1, "the rest": 4}, "shares_within_0.3_eV_of_the_conduction_band_bottom_percent": {"Nb 4d": 73, "Br 4p": 23, "Cl 3p": 1, "the rest": 4}, "shares_of_the_highest_filled_state_percent": {"Nb 4d": 65, "Br 4p": 32, "the rest": 3}, "shares_of_the_lowest_empty_state_percent": {"Nb 4d": 73, "Br 4p": 22, "Cl 3p": 1, "the rest": 4}}, "ground_state": {"method": "r²SCAN+rVV10", "program": "our DFT code", "energy_above_hull_meV_per_atom": 5, "magnetic_order": "antiferromagnetic"}, "notes_on_the_results": {"notes": ["The remaining notes are on the crystal's structure and ground state.", "Where a spin is spread over several atoms, as here, the gap in r²SCAN+rVV10 was typically about half of HSE06's in our tests."]}, "run_times": {"this_property": ["Our DFT code, r²SCAN+rVV10 single point with density of states (22 atoms, 75 k-points, 405-point k-mesh for the density of states, spin-polarised): 2.0 min on 16 vCPUs (Intel Xeon)."]}}